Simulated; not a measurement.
{"material": "amorphous Ti₀.₉Sc₀.₁O₁.₉₅ on Ge", "family": "amorphous insulators on silicon, germanium and other cubic channels", "design": {"channel": "Ge", "host": "Ti", "guest": "Sc", "share": 0.1, "nitrogen": 0}, "what": "one cell of amorphous Ti₀.₉Sc₀.₁O₁.₉₅", "formula": "Sc4Ti32O70", "method": "Quenched from the melt with the learned potential PET-MAD, which also gave the vibrations, and relaxed with its cell in r²SCAN (our DFT code). The gap with vibrations is from one snapshot, so its difference from the gap at rest is noisy. A gap is at Γ. It passes over one filled level for every 20 anions, and up to as many empty ones that are spread over fewer than ten atoms. The number of empty levels that are passed over is 0 in r²SCAN, 0 in HSE06, and in dielectric-dependent PBE0 0 at rest and 1 in the snapshot. So those four gaps may not all end on the same level. With no empty level passed over in each, and the same filled ones, the gaps would be 3.36, 4.58, 5.11 and 4.91 eV. Our DFT code is version 0.2.0, and VASP is version 6.6.1, in our patched build r10. PET-MAD gives forces in two ways, as the gradient of its energy and by a quicker direct prediction, which needn't agree with it. This cell was quenched with the gradient, and the glasses in the method's own check against measurements with the direct forces. The optical permittivity is from r²SCAN in VASP.", "check_against_measurements": {"summary": "This method failed its check, against internal photoemission from one group on 12 channels and photoemission from seven groups on silicon. Between channels, a change in the insulator's conduction edge over the channel's valence edge was 0.68 eV off (root mean square), where 0.5 was allowed and predicting no change gives 0.70. A change of insulator was 0.69 eV off for electrons, against 0.64, and 0.87 for holes, against 0.92. Without silica, both were about twice as far off as predicting no change. Against internal photoemission, the conduction edges of insulators other than silica lay 0.5 eV too low on silicon, on average, and 0.5 eV too high on germanium. Barriers for holes were 0.7 eV too high on average, and Al₂O₃'s and HfO₂'s on silicon 0.9 to 2.3 eV too high. Nine of the alloy channels weren't compared, SiGe among them. The channel's gap, which the barrier for electrons subtracts, is unchecked, as are the density, the permittivity and the bonds.", "properties": {}}, "caveats": ["By our own rule, a cell is partly crystallised if its cations' strongest Bragg peak is over half a perfect crystal's. Glassy ones have 0.15 to 0.4 of it, and some lie between.", "The hybrid's gaps of these glasses can miss those of real films by about 2 eV either way. Silica's is 9.9 eV against a measured 8.9 (Afanas'ev and Stesmans, 2000)."], "quench_ps": 14.1, "partly_crystallised": false, "density_g_cm3": 3.28, "optical_permittivity_zz": 4.433, "gap_ev": {"r2scan": 3.359, "hse06": 4.578, "dielectric_dependent_pbe0": 5.108, "dielectric_dependent_pbe0_with_vibrations": 4.92}, "cations": {"Sc": {"anions_around": 6.0, "median_bond_angstrom": 2.112}, "Ti": {"anions_around": 5.188, "median_bond_angstrom": 1.913}}, "largest_force_left_ev_angstrom": 0.045, "structure_from_learned_potential": {"lattice_angstrom": [[11.343, 0.0, 0.0], [0.0, 11.343, 0.0], [0.0, 0.0, 11.343]], "sites_fractional": [["O", 0.4706, 0.172, 0.8916], ["Ti", 0.3471, 0.1565, 0.9842], ["O", 0.41, 0.7967, 0.1571], ["O", 0.8392, 0.4132, 0.436], ["Ti", 0.1809, 0.438, 0.9926], ["Ti", 0.3867, 0.184, 0.3107], ["Ti", 0.7918, 0.8214, 0.1903], ["Ti", 0.7279, 0.3959, 0.556], ["Ti", 0.9406, 0.4701, 0.3267], ["Ti", 0.7546, 0.1194, 0.1218], ["O", 0.6549, 0.7054, 0.7873], ["O", 0.1737, 0.8378, 0.0089], ["O", 0.8453, 0.0356, 0.7], ["O", 0.384, 0.1886, 0.4789], ["O", 0.9577, 0.2174, 0.5617], ["O", 0.737, 0.7074, 0.0783], ["O", 0.4094, 0.0025, 0.0204], ["Ti", 0.0721, 0.1464, 0.9178], ["O", 0.8532, 0.8553, 0.8955], ["O", 0.4546, 0.7948, 0.4224], ["O", 0.3117, 0.3359, 0.9891], ["O", 0.218, 0.6994, 0.2025], ["O", 0.6904, 0.8002, 0.4818], ["Ti", 0.5, 0.7939, 0.8016], ["O", 0.4833, 0.9488, 0.7754], ["O", 0.5835, 0.371, 0.517], ["O", 0.7395, 0.3115, 0.7107], ["O", 0.5751, 0.0253, 0.4958], ["O", 0.8425, 0.9568, 0.1248], ["O", 0.491, 0.2063, 0.6689], ["O", 0.3312, 0.5723, 0.6709], ["O", 0.7226, 0.5604, 0.594], ["Ti", 0.2811, 0.7419, 0.0512], ["Ti", 0.1682, 0.8907, 0.556], ["Ti", 0.7433, 0.7483, 0.9175], ["O", 0.2712, 0.7838, 0.6139], ["O", 0.2477, 0.0992, 0.2956], ["O", 0.1023, 0.3904, 0.4368], ["O", 0.0274, 0.8215, 0.4738], ["Ti", 0.8618, 0.1941, 0.6933], ["O", 0.5147, 0.7303, 0.6363], ["Ti", 0.8862, 0.6023, 0.0713], ["O", 0.0781, 0.3025, 0.993], ["O", 0.8664, 0.783, 0.3279], ["O", 0.5908, 0.8467, 0.9363], ["O", 0.8535, 0.5546, 0.224], ["O", 0.3451, 0.347, 0.3075], ["Ti", 0.5679, 0.1973, 0.4917], ["Sc", 0.0585, 0.7617, 0.2997], ["O", 0.5093, 0.4535, 0.119], ["Ti", 0.9338, 0.3422, 0.0666], ["Ti", 0.3736, 0.3737, 0.1445], ["Ti", 0.9287, 0.9164, 0.7573], ["O", 0.7752, 0.1414, 0.2758], ["O", 0.6428, 0.868, 0.2467], ["Ti", 0.5745, 0.9001, 0.4049], ["Ti", 0.3755, 0.6779, 0.5622], ["O", 0.8411, 0.7921, 0.6469], ["Ti", 0.505, 0.9361, 0.1496], ["O", 0.2224, 0.8447, 0.3847], ["O", 0.251, 0.596, 0.9804], ["Ti", 0.3241, 0.1639, 0.6226], ["Ti", 0.3293, 0.7589, 0.3133], ["O", 0.9914, 0.4449, 0.6665], ["O", 0.7959, 0.436, 0.0382], ["O", 0.6255, 0.025, 0.0682], ["Ti", 0.6898, 0.7077, 0.6232], ["Ti", 0.8663, 0.8438, 0.4838], ["O", 0.3209, 0.616, 0.4095], ["O", 0.0043, 0.1474, 0.3394], ["Sc", 0.2142, 0.4859, 0.3366], ["O", 0.096, 0.0872, 0.075], ["O", 0.0635, 0.9229, 0.225], ["Ti", 0.2447, 0.6193, 0.8066], ["Ti", 0.5555, 0.0179, 0.9076], ["O", 0.0109, 0.9995, 0.8831], ["Sc", 0.013, 0.9111, 0.0451], ["Ti", 0.0716, 0.3374, 0.5825], ["Ti", 0.104, 0.0752, 0.2389], ["O", 0.2466, 0.0291, 0.5849], ["O", 0.9572, 0.7429, 0.1182], ["O", 0.168, 0.4693, 0.831], ["O", 0.3944, 0.2066, 0.1407], ["Ti", 0.5952, 0.2474, 0.7885], ["O", 0.6711, 0.1142, 0.8397], ["O", 0.8515, 0.6229, 0.9], ["Ti", 0.6368, 0.3897, 0.0377], ["O", 0.3677, 0.7363, 0.87], ["O", 0.6544, 0.2482, 0.0937], ["O", 0.7381, 0.2101, 0.5146], ["O", 0.5874, 0.3744, 0.8862], ["Sc", 0.9966, 0.5422, 0.8124], ["O", 0.973, 0.3529, 0.2169], ["O", 0.971, 0.2193, 0.8011], ["O", 0.0594, 0.5837, 0.3362], ["O", 0.8765, 0.1927, 0.041], ["O", 0.2257, 0.1375, 0.8756], ["O", 0.4639, 0.0001, 0.2825], ["O", 0.2284, 0.4569, 0.1577], ["Ti", 0.8609, 0.1469, 0.412], ["O", 0.1031, 0.6769, 0.7822], ["O", 0.2132, 0.2745, 0.6382], ["O", 0.0114, 0.506, 0.0121], ["O", 0.0629, 0.9078, 0.6753], ["O", 0.8489, 0.9962, 0.4594], ["O", 0.5489, 0.2081, 0.3386]]}, "structure_after_r2scan": {"lattice_angstrom": [[11.169, -0.011, 0.227], [-0.011, 11.41, -0.375], [0.227, -0.375, 11.266]], "sites_fractional": [["O", 0.4823, 0.1639, 0.8919], ["Ti", 0.3442, 0.1467, 0.9776], ["O", 0.4179, 0.7956, 0.1516], ["O", 0.8385, 0.372, 0.4261], ["Ti", 0.1901, 0.4367, 0.9881], ["Ti", 0.3785, 0.1827, 0.309], ["Ti", 0.8004, 0.8348, 0.2005], ["Ti", 0.7282, 0.3873, 0.5625], ["Ti", 0.9376, 0.4735, 0.3376], ["Ti", 0.7632, 0.1202, 0.1151], ["O", 0.6662, 0.6903, 0.7823], ["O", 0.1843, 0.8343, 0.0054], ["O", 0.8705, 0.006, 0.6659], ["O", 0.3654, 0.2011, 0.4823], ["O", 0.9339, 0.214, 0.5701], ["O", 0.7385, 0.7142, 0.0927], ["O", 0.4186, 0.999, 0.0056], ["Ti", 0.0657, 0.139, 0.9247], ["O", 0.8487, 0.8439, 0.8915], ["O", 0.4642, 0.7979, 0.4108], ["O", 0.3177, 0.3308, 0.9833], ["O", 0.2192, 0.7033, 0.1981], ["O", 0.6935, 0.8202, 0.5016], ["Ti", 0.5111, 0.78, 0.7979], ["O", 0.5147, 0.9343, 0.7663], ["O", 0.5763, 0.3808, 0.5367], ["O", 0.7379, 0.3146, 0.714], ["O", 0.5491, 0.0378, 0.4909], ["O", 0.8532, 0.9643, 0.1297], ["O", 0.4722, 0.2187, 0.676], ["O", 0.3243, 0.5682, 0.6527], ["O", 0.7457, 0.5571, 0.5671], ["Ti", 0.2887, 0.7381, 0.0492], ["Ti", 0.1764, 0.8931, 0.5611], ["Ti", 0.7399, 0.7398, 0.9247], ["O", 0.291, 0.7898, 0.6044], ["O", 0.2376, 0.0976, 0.3158], ["O", 0.0865, 0.3989, 0.4403], ["O", 0.0256, 0.8697, 0.4785], ["Ti", 0.8439, 0.1702, 0.7074], ["O", 0.5273, 0.7117, 0.6291], ["Ti", 0.8815, 0.6039, 0.0848], ["O", 0.0812, 0.3041, 0.9843], ["O", 0.8685, 0.8002, 0.3395], ["O", 0.5875, 0.8321, 0.941], ["O", 0.8509, 0.5563, 0.239], ["O", 0.3307, 0.3469, 0.3082], ["Ti", 0.5469, 0.211, 0.495], ["Sc", 0.0594, 0.7712, 0.3082], ["O", 0.5095, 0.4447, 0.1343], ["Ti", 0.9407, 0.3479, 0.071], ["Ti", 0.3675, 0.3684, 0.1466], ["Ti", 0.9373, 0.8966, 0.7544], ["O", 0.7656, 0.1665, 0.2662], ["O", 0.6456, 0.8878, 0.2516], ["Ti", 0.5861, 0.9041, 0.4149], ["Ti", 0.3844, 0.6722, 0.553], ["O", 0.8542, 0.7823, 0.6435], ["Ti", 0.5115, 0.9362, 0.1359], ["O", 0.2246, 0.8389, 0.3891], ["O", 0.2651, 0.5887, 0.9763], ["Ti", 0.307, 0.1785, 0.6288], ["Ti", 0.337, 0.7548, 0.3087], ["O", 0.9709, 0.4423, 0.6735], ["O", 0.7976, 0.4333, 0.0484], ["O", 0.6419, 0.0173, 0.0503], ["Ti", 0.707, 0.7004, 0.6176], ["Ti", 0.8611, 0.8854, 0.4959], ["O", 0.3278, 0.6151, 0.3969], ["O", 0.9958, 0.1608, 0.3378], ["Sc", 0.2072, 0.487, 0.3403], ["O", 0.1089, 0.0872, 0.0757], ["O", 0.0687, 0.9256, 0.2263], ["Ti", 0.2482, 0.6087, 0.8013], ["Ti", 0.5682, 0.0183, 0.8971], ["O", 0.0063, 0.9917, 0.8898], ["Sc", 0.0244, 0.9064, 0.0471], ["Ti", 0.0484, 0.3348, 0.5794], ["Ti", 0.1025, 0.0789, 0.2431], ["O", 0.2395, 0.0358, 0.5974], ["O", 0.9593, 0.7452, 0.1262], ["O", 0.1713, 0.4618, 0.8268], ["O", 0.3725, 0.2006, 0.1373], ["Ti", 0.591, 0.2536, 0.7849], ["O", 0.6866, 0.1199, 0.81], ["O", 0.8482, 0.6121, 0.9135], ["Ti", 0.6378, 0.3845, 0.0425], ["O", 0.3716, 0.7285, 0.8591], ["O", 0.6551, 0.2396, 0.0748], ["O", 0.7125, 0.2091, 0.5187], ["O", 0.5823, 0.3785, 0.8921], ["Sc", 0.9968, 0.535, 0.8242], ["O", 0.9906, 0.3668, 0.219], ["O", 0.9537, 0.1995, 0.8086], ["O", 0.055, 0.5937, 0.3486], ["O", 0.8938, 0.1914, 0.0432], ["O", 0.2246, 0.1316, 0.8687], ["O", 0.4526, 0.0215, 0.2531], ["O", 0.229, 0.4608, 0.157], ["Ti", 0.8456, 0.1745, 0.4061], ["O", 0.1043, 0.6676, 0.7927], ["O", 0.1862, 0.2801, 0.6431], ["O", 0.0142, 0.5073, 0.0184], ["O", 0.0848, 0.874, 0.696], ["O", 0.8186, 0.0177, 0.4336], ["O", 0.5372, 0.2211, 0.34]]}, "run_times": ["r²SCAN and HSE06 on the channel's crystal in our DFT code (8 atoms): 44 s on 16 vCPUs (Intel Xeon).", "melt and quench of the insulator on the channel with PET-MAD, 10 runs (231 atoms): 574 to 2,072 s each on 16 vCPUs (AMD EPYC, Intel Xeon).", "r²SCAN relaxation of the stack in our DFT code, 10 runs (231 atoms): 263 to 1,031 s each on 16 vCPUs (AMD EPYC, Intel Xeon).", "melt, quench and vibrations of the glass with PET-MAD, on its energy's gradient, 6 runs (106 atoms): 3,785 to 3,989 s each on 4 vCPUs (AMD EPYC).", "r²SCAN relaxation of the glass in our DFT code, 6 runs (106 atoms): 157 to 917 s each on 16 vCPUs (AMD EPYC, Intel Xeon).", "levels of the glass in our DFT code, once with HSE06 and twice with dielectric-dependent PBE0, 6 runs (106 atoms): 268 to 999 s each on 16 vCPUs (AMD EPYC, Intel Xeon)."]}